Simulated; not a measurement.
{"material": "amorphous W₇₉B₂₁", "nominal_atomic_percent": {"B": 21.0, "W": 79.0}, "how_its_cells_were_made": "The learned potential PET-MAD-S 1.6 cooled 6 melts of about 100 atoms (starting temperature 4500 K) at 120 K/ps, with its pressure corrected to DFT's, to 45% of their starting temperature, and then to 300 K in a few ps. VASP, in r²SCAN at one k-point, without spin, then relaxed each glass's atoms and volume at 0 K. So fast a quench leaves more disorder than a real glass has, and the composition may really crystallise or unmix.", "cell": "Number 6 of 6. One cell's values scatter about the glass's.", "atoms_in_the_cell": {"B": 20, "W": 77}, "structure": {"method": "A learned potential's quench, relaxed in r²SCAN by VASP.", "cubic_cell_side_angstrom": 11.131, "positions_angstrom": {"B": [[5.13, 9.02, 2.5], [1.54, 3.16, 7.75], [3.95, 2.34, 11.1], [3.78, 8.75, 7.35], [5.32, 5.42, 6.17], [6.6, 2.07, 1.37], [10.15, 6.02, 2.77], [6.38, 5.99, 0.64], [8.45, 2.4, 7.15], [0.86, 10.43, 10.22], [8.63, 10.24, 7.19], [10.28, 5.77, 0.48], [9.52, 2.2, 8.82], [0.99, 0.18, 6.99], [10.73, 9.45, 11.11], [7.25, 10.96, 4.03], [1.7, 5.38, 5.77], [4.14, 8.24, 1.06], [11.12, 3.4, 3.99], [0.46, 0.12, 5.2]], "W": [[2.88, 3.64, 9.59], [3.65, 4.24, 1.41], [5.71, 3.7, 10.82], [2.03, 7.72, 6.21], [2.65, 10.37, 5.76], [2.03, 9.81, 8.37], [6.61, 3.49, 6.21], [7.82, 5.74, 6.87], [10.63, 0.88, 0.25], [2.51, 0.59, 3.51], [6.43, 8.53, 0.54], [4.37, 6.35, 10.86], [0.05, 1.2, 3.03], [7.07, 0.79, 6.16], [9.42, 7.65, 4.4], [3.9, 10.49, 1.3], [8.69, 1.12, 2.37], [8.27, 4.94, 11.12], [3.4, 4.05, 6.61], [10.96, 9.35, 6.53], [10.33, 3.72, 7.2], [5.67, 0.8, 10.6], [3.04, 0.45, 10.19], [2.19, 8.51, 11.05], [8.25, 2.22, 11.02], [0.85, 6.42, 3.98], [2.31, 3.55, 3.79], [10.04, 10.17, 8.99], [0.51, 9.41, 3.9], [7.71, 0.8, 8.7], [7.1, 9.38, 8.97], [4.69, 8.39, 5.11], [6.74, 4.3, 2.13], [5.27, 2.19, 8.31], [10.73, 6.44, 6.41], [5.01, 10.66, 7.56], [6.74, 2.09, 3.77], [6.53, 10.92, 1.8], [9.06, 7.88, 10.69], [4.52, 8.97, 9.76], [1.09, 2.18, 5.72], [7.17, 8.76, 3.35], [9.75, 5.8, 9.03], [1.77, 2.33, 0.8], [1.23, 5.29, 8.0], [1.2, 10.4, 1.46], [3.52, 6.11, 4.61], [8.87, 7.95, 7.68], [9.39, 3.67, 2.16], [2.59, 6.48, 1.91], [0.63, 4.54, 2.0], [9.98, 0.83, 6.95], [3.1, 6.94, 8.67], [6.68, 6.35, 4.61], [9.34, 10.64, 4.63], [5.26, 6.74, 2.46], [9.11, 4.97, 4.52], [10.69, 3.62, 10.34], [0.62, 1.42, 8.92], [4.55, 1.92, 2.22], [9.57, 9.68, 2.04], [5.04, 10.77, 4.11], [8.39, 10.58, 11.01], [0.34, 7.88, 9.2], [5.22, 4.96, 8.34], [2.88, 1.37, 7.62], [0.07, 7.6, 1.52], [6.88, 6.55, 9.56], [5.68, 7.49, 7.33], [5.04, 4.13, 4.11], [7.81, 3.8, 8.78], [4.27, 1.81, 5.4], [7.17, 9.27, 5.84], [8.25, 6.71, 1.91], [9.28, 2.42, 4.94], [1.42, 5.64, 10.73], [2.9, 8.76, 3.14]]}}, "density": {"method": "The volume that VASP's r²SCAN gave after the learned potential's quench.", "known_error": "Against 31 measured amorphous metals it was 3% high on average, and its root-mean-square error in a change was 9%.", "g_per_cm3": 17.3}, "resistivity": {"method": "Calculated by the Kubo–Greenwood formula, in r²SCAN without spin, by our plane-wave PAW DFT code, at 500 eV on a shifted 3×3×3 mesh. The formula's delta function is broadened to a half-width of 0.1 eV at 1/e of its height. The conductivity is averaged over the axes. The structure is VASP's relaxed one, with no thermal motion, so the temperature enters only by the Fermi function. Spin–orbit coupling, localisation beyond the cell, and a real sample's impurities, voids and surfaces are left out.", "known_error": "It narrowly missed our bar on 93 measured amorphous metals with under 40% of Mn, Fe and Co. It was about 10% low on average, and the root-mean-square error of the logarithm was 26% (32% among films), against 53% for one constant. By a split made afterwards, the 71 that are based on transition metals give 21% against 28%, with 83% of clearly different pairs in the right order, where our bar is 85%. All ten that measure over 300 µΩ cm came out at 0.4 to 0.7 of that. Only one of the 93 held nitrogen, and none was a boride or phosphide of an early transition metal.", "cautions": ["Some of these results are doubtful; see the notes after them."], "at_300_k_microohm_cm": 162.0, "at_other_broadenings_microohm_cm": {"0.05 eV": 171.0, "0.2 eV": 157.0, "0.4 eV": 150.0}, "notes_on_the_results": {"cautions": ["In this cell, the program found no broadening at which the conductivity is level at 300 K.", "Among the checked alloys that were calculated at 100 to 200 µΩ cm, one constant did as well as this method (22%), so a small difference from another such alloy may not be real."]}}, "density_of_states": {"method": "Our sums over the same levels, in r²SCAN without spin, by our plane-wave PAW DFT code, each broadened by exp(−x²/s²) with s = 0.15 eV, and counting both spins.", "known_error": "It wasn't checked against measurements. A measured Sommerfeld coefficient is larger than the bare one, by the electrons' coupling to vibrations and spins.", "at_the_fermi_level_per_ev_and_atom": 0.51}, "run_times": ["r²SCAN ground state and Kubo–Greenwood sums in our DFT code (97 atoms): 176 s on 16 vCPUs (AMD EPYC)."]}